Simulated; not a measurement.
{"material": "amorphous SiO₂/largely crystalline HfO₂ with an oxide layer of 75% Be and 25% Li", "family": "dipole layers between amorphous silica and largely crystalline hafnia", "design": {"dopant": "Li", "codopant": "Be", "share": 75}, "added_cations_1e14_per_cm2": {"Be": 5.44, "Li": 1.81}, "method": "Learned potentials made this structure. NEP89 quenched the two films, and PET-MAD relaxed them, and then, with every mass set to 25 u, melted the middle of the stack at 5000 K, held it at 3200 K for 4.5 ps, cooled it to 1400 K in 9 ps and then to 100 K, and relaxed it. r²SCAN at 500 eV (PAW, Γ point, dipole correction) then relaxed it for up to 12 steps, towards 0.12 eV/Å. Atoms tagged 0 stayed where the potentials put them, and those tagged 2 moved as one body. The undoped stacks' and crystalline oxides' values were calculated beforehand in the DFT code, with the same PAW files. A threshold shift is the vacuum step of a blank, which is the same stack with a layer of HfO₂, less this stack's.", "check_against_measurements": "This method missed its check: for six elements, differences between mean shifts were 0.32 V off, where 0.25 was allowed and predicting no change gives 0.44. That supports a large change's direction, and not its size. The other quantities are unchecked. No measured shift was compared for Be. No measured shift was compared for Li.", "limits": "There is no silicon channel, gate metal or fixed charge, and the layer was put at the interface by hand. The potentials have no explicit long-range electrostatics. PET-MAD's energies favour large dipoles more than r²SCAN's do, so it probably exaggerates differences between layers. The slab's free faces can set its gap. The melt's height is fixed by an assumed volume for each oxide, which the added thickness mostly repeats.", "note": "This is one small glass. Its step scatters from glass to glass by 0.6 to 1.2 V, depending on the layer, so only the mean of many is a prediction. A state's shares are as the DFT code divides it among the atoms, and another division would give other shares.", "zero_of_the_shifts": "The blank only adds HfO₂ to HfO₂, which should shift nothing, yet its vacuum step lies 0.26 ± 0.05 V from that of the stack with no layer, for an unknown cause. So the zero of these shifts is unsure by about that much, and those from the blank were mostly more negative than the measured ones. This layer's mean shift is negative from the blank and positive from the stack with no layer, so the calculation doesn't show which way it moves a threshold.", "threshold_shift_of_all_cells_V": {"mean": -0.21, "standard_error": 0.079, "cells": 128, "mean_from_the_stack_with_no_layer": 0.055}, "r2SCAN": {"vacuum_step_hafnia_less_silica_eV": -0.298, "slab_gap_eV": 3.932, "highest_filled_state_shares": {"O": 0.95, "Si": 0.0, "Hf": 0.05, "Be": 0.0, "Li": 0.0}, "lowest_empty_state_shares": {"O": 0.43, "Si": 0.0, "Hf": 0.56, "Be": 0.0, "Li": 0.0}, "threshold_shift_V": -1.382, "largest_force_left_eV_per_angstrom": 0.067, "dopants": {"Be": {"effective_coordination_number": 3.19, "oxygen_bond_angstrom": 1.58, "share_of_its_oxygens_on_Si": 0.44, "share_of_its_oxygens_on_Hf": 0.62}, "Li": {"effective_coordination_number": 2.48, "oxygen_bond_angstrom": 1.959, "share_of_its_oxygens_on_Si": 1.0, "share_of_its_oxygens_on_Hf": 0.33}}, "Si_O_Si_bridges": 41, "oxygens_on_one_Si": 14, "O_O_bonds": 0}, "structure_from_the_learned_potentials": {"cell_angstrom": [10.5, 10.5, 28.0], "elements": "O O Si O O Si O Si Si O O O Si O O O O O O O O O O Si O O O O O Si Si O Si Si O O O O Si O O O O Si Si O Si Si Si O O Si Si O Si O O O Si O O O Si O Si O O Si O O O Si O O Hf O O O Hf O Hf O O O O O O Hf O O Hf O O O O O Hf O Hf O Hf O Hf O Hf Hf O Hf Hf Hf O Hf O O Hf O O Hf O Hf O Hf O O O O O O O O Hf Hf O Hf O O O O Hf O Hf O O O Be O Li O Be O O O Be O Be Be Li O Be", "tags": "101110010000011110111100011001100101111000100010100000101101001000011010121221211211122112111121122211222212222121212122112212211112111222211212111111111111111", "positions_angstrom": [[6.763, 7.195, 11.574], [4.267, 9.809, 8.987], [2.701, 2.692, 10.703], [9.919, 1.245, 15.473], [1.938, 1.24, 14.059], [1.011, 0.326, 6.94], [6.202, 9.382, 7.066], [8.16, 10.046, 13.016], [4.406, 6.244, 7.408], [1.91, 1.123, 5.838], [3.037, 5.492, 7.799], [6.726, 3.792, 5.379], [10.164, 8.204, 6.827], [1.184, 6.732, 10.196], [7.654, 9.388, 16.224], [0.435, 8.499, 12.029], [8.524, 3.359, 11.716], [7.624, 4.59, 7.797], [2.444, 9.086, 10.611], [6.708, 10.156, 13.817], [1.748, 2.898, 12.029], [2.578, 1.13, 10.261], [8.337, 10.475, 8.057], [10.288, 6.881, 9.368], [7.386, 8.302, 9.105], [2.134, 3.772, 9.612], [8.032, 9.435, 11.494], [5.408, 3.419, 7.66], [9.9, 5.67, 8.362], [1.709, 7.811, 11.294], [6.553, 6.637, 13.091], [10.489, 1.35, 7.645], [3.357, 1.663, 6.365], [5.364, 1.901, 11.978], [8.288, 2.269, 6.725], [8.883, 0.96, 13.142], [4.245, 2.84, 11.196], [6.118, 2.805, 13.133], [7.817, 8.042, 10.658], [9.252, 4.658, 5.875], [2.946, 2.609, 7.646], [0.332, 9.541, 6.214], [6.899, 7.554, 14.306], [2.288, 4.052, 7.974], [7.985, 3.82, 6.406], [8.599, 2.178, 9.361], [7.651, 2.702, 10.554], [4.647, 9.438, 7.446], [2.785, 10.217, 9.507], [0.233, 6.815, 6.192], [1.908, 10.267, 8.164], [6.268, 4.406, 8.65], [8.918, 1.454, 7.963], [4.84, 5.424, 6.042], [10.42, 8.052, 13.505], [10.433, 8.205, 8.441], [2.641, 7.105, 12.396], [6.615, 3.887, 10.095], [7.622, 9.087, 7.72], [9.131, 7.094, 10.486], [4.16, 0.255, 6.592], [5.475, 5.844, 8.617], [2.053, 2.833, 13.691], [4.175, 7.852, 7.198], [10.364, 5.351, 6.83], [8.543, 8.26, 6.667], [1.026, 4.237, 6.973], [3.642, 7.275, 13.693], [4.631, 0.574, 12.519], [4.233, 2.712, 5.448], [6.612, 1.522, 10.997], [5.255, 3.833, 6.064], [0.934, 3.805, 14.301], [6.722, 0.698, 22.561], [6.07, 2.684, 17.516], [6.725, 4.197, 22.571], [1.471, 0.696, 22.562], [2.637, 9.984, 16.408], [2.766, 9.438, 22.193], [7.979, 2.548, 17.235], [5.26, 4.256, 14.231], [9.492, 2.446, 20.802], [3.932, 2.327, 17.34], [0.238, 10.024, 17.246], [2.732, 0.459, 18.794], [9.164, 7.698, 22.614], [6.77, 5.944, 20.609], [1.666, 9.25, 18.414], [9.032, 8.872, 13.831], [6.767, 9.448, 20.604], [6.534, 5.935, 18.495], [8.463, 0.172, 18.692], [5.614, 0.675, 18.826], [5.539, 7.712, 19.087], [6.771, 2.454, 20.607], [4.161, 8.81, 13.65], [10.044, 5.134, 14.964], [1.519, 5.942, 20.609], [2.769, 2.442, 22.195], [6.723, 7.699, 22.563], [4.262, 0.298, 17.266], [5.21, 9.056, 17.139], [8.018, 9.444, 22.188], [4.239, 9.44, 20.802], [0.105, 0.696, 21.088], [8.019, 2.444, 22.192], [8.945, 6.854, 15.805], [8.019, 5.944, 22.194], [2.768, 5.939, 22.197], [0.104, 7.694, 21.088], [3.912, 7.692, 22.62], [2.407, 2.582, 18.644], [3.917, 4.19, 22.621], [8.851, 3.499, 14.279], [5.353, 7.692, 21.092], [0.57, 2.277, 18.078], [4.241, 5.942, 20.809], [6.958, 9.427, 18.346], [1.47, 7.691, 22.564], [0.108, 4.195, 21.092], [5.849, 0.963, 16.108], [1.025, 10.44, 15.395], [9.163, 0.692, 22.613], [9.49, 9.446, 20.796], [5.853, 3.975, 15.996], [3.911, 0.686, 22.615], [1.521, 2.452, 20.608], [4.855, 6.256, 17.228], [8.37, 5.168, 18.093], [0.652, 5.697, 16.573], [2.808, 5.992, 16.995], [5.358, 4.194, 21.096], [5.69, 4.139, 18.927], [9.447, 1.313, 17.472], [2.58, 4.495, 18.238], [4.244, 2.444, 20.808], [1.517, 9.443, 20.606], [9.167, 4.193, 22.615], [5.353, 0.692, 21.09], [0.275, 7.777, 18.927], [9.535, 6.67, 17.72], [1.474, 4.194, 22.57], [7.911, 7.651, 18.351], [9.491, 5.945, 20.805], [7.974, 8.072, 15.31], [7.065, 5.112, 13.306], [2.915, 10.394, 12.824], [0.99, 8.692, 14.524], [5.221, 9.901, 13.346], [3.088, 6.545, 15.014], [2.918, 7.741, 17.96], [4.916, 6.233, 13.283], [4.61, 7.766, 17.796], [3.507, 3.424, 14.022], [6.724, 10.346, 15.476], [9.178, 1.947, 14.315], [10.322, 3.33, 12.079], [10.296, 6.443, 13.528], [7.838, 3.744, 13.077]]}, "structure_after_r2SCAN": {"cell_angstrom": [10.5, 10.5, 28.0], "elements": "O O Si O O Si O Si Si O O O Si O O O O O O O O O O Si O O O O O Si Si O Si Si O O O O Si O O O O Si Si O Si Si Si O O Si Si O Si O O O Si O O O Si O Si O O Si O O O Si O O Hf O O O Hf O Hf O O O O O O Hf O O Hf O O O O O Hf O Hf O Hf O Hf O Hf Hf O Hf Hf Hf O Hf O O Hf O O Hf O Hf O Hf O O O O O O O O Hf Hf O Hf O O O O Hf O Hf O O O Be O Li O Be O O O Be O Be Be Li O Be", "tags": "101110010000011110111100011001100101111000100010100000101101001000011010121221211211122112111121122211222212222121212122112212211112111222211212111111111111111", "positions_angstrom": [[6.758, 7.17, 11.562], [4.267, 9.809, 8.987], [2.701, 2.68, 10.683], [9.898, 1.144, 15.382], [1.902, 1.169, 13.998], [1.011, 0.326, 6.94], [6.202, 9.382, 7.066], [8.13, 9.993, 12.946], [4.406, 6.244, 7.408], [1.91, 1.123, 5.838], [3.037, 5.492, 7.799], [6.726, 3.792, 5.379], [10.164, 8.204, 6.827], [1.197, 6.705, 10.145], [7.655, 9.329, 16.128], [0.407, 8.447, 11.957], [8.519, 3.339, 11.717], [7.624, 4.59, 7.797], [2.431, 9.069, 10.584], [6.671, 10.05, 13.718], [1.739, 2.866, 11.99], [2.574, 1.124, 10.238], [8.337, 10.475, 8.057], [10.288, 6.881, 9.368], [7.386, 8.302, 9.105], [2.137, 3.771, 9.602], [8.028, 9.422, 11.415], [5.408, 3.419, 7.66], [9.9, 5.67, 8.362], [1.702, 7.785, 11.248], [6.518, 6.582, 13.066], [10.489, 1.35, 7.645], [3.357, 1.663, 6.365], [5.35, 1.879, 11.942], [8.288, 2.269, 6.725], [8.823, 0.912, 13.087], [4.245, 2.836, 11.161], [6.093, 2.774, 13.1], [7.809, 8.008, 10.642], [9.252, 4.658, 5.875], [2.946, 2.609, 7.646], [0.332, 9.541, 6.214], [6.838, 7.484, 14.298], [2.288, 4.052, 7.974], [7.985, 3.82, 6.406], [8.599, 2.178, 9.361], [7.649, 2.694, 10.554], [4.647, 9.438, 7.446], [2.784, 10.212, 9.505], [0.233, 6.815, 6.192], [1.908, 10.267, 8.164], [6.268, 4.406, 8.65], [8.918, 1.454, 7.963], [4.84, 5.424, 6.042], [10.361, 7.947, 13.408], [10.433, 8.205, 8.441], [2.632, 7.048, 12.316], [6.624, 3.892, 10.091], [7.622, 9.087, 7.72], [9.118, 7.056, 10.47], [4.16, 0.255, 6.592], [5.475, 5.844, 8.617], [2.019, 2.766, 13.646], [4.175, 7.852, 7.198], [10.364, 5.351, 6.83], [8.543, 8.26, 6.667], [1.026, 4.237, 6.973], [3.61, 7.222, 13.623], [4.611, 0.548, 12.457], [4.233, 2.712, 5.448], [6.594, 1.513, 10.95], [5.255, 3.833, 6.064], [0.855, 3.73, 14.182], [6.672, 0.515, 22.41], [6.009, 2.48, 17.45], [6.675, 4.014, 22.42], [1.421, 0.512, 22.41], [2.571, 9.812, 16.271], [2.716, 9.255, 22.041], [7.902, 2.331, 17.085], [5.218, 4.211, 14.219], [9.442, 2.262, 20.651], [3.886, 2.143, 17.204], [0.185, 9.878, 17.129], [2.697, 0.286, 18.658], [9.113, 7.514, 22.462], [6.72, 5.761, 20.458], [1.62, 9.087, 18.287], [8.986, 8.789, 13.727], [6.717, 9.264, 20.453], [6.472, 5.761, 18.33], [8.426, 0.009, 18.612], [5.576, 0.519, 18.67], [5.484, 7.529, 18.927], [6.721, 2.271, 20.456], [4.12, 8.765, 13.574], [9.959, 5.062, 14.874], [1.469, 5.758, 20.458], [2.719, 2.258, 22.044], [6.673, 7.516, 22.411], [4.203, 0.116, 17.105], [5.189, 8.895, 16.992], [7.968, 9.261, 22.036], [4.189, 9.257, 20.651], [0.055, 0.512, 20.936], [7.969, 2.26, 22.04], [8.935, 6.794, 15.695], [7.969, 5.761, 22.043], [2.717, 5.756, 22.046], [0.054, 7.511, 20.937], [3.862, 7.508, 22.468], [2.372, 2.405, 18.521], [3.867, 4.007, 22.47], [8.78, 3.416, 14.268], [5.303, 7.509, 20.94], [0.524, 2.122, 17.965], [4.191, 5.759, 20.657], [6.918, 9.275, 18.244], [1.42, 7.508, 22.413], [0.058, 4.012, 20.941], [5.755, 0.812, 15.944], [0.965, 10.316, 15.293], [9.113, 0.509, 22.461], [9.44, 9.262, 20.645], [5.834, 3.832, 15.941], [3.861, 0.503, 22.464], [1.471, 2.268, 20.457], [4.796, 6.098, 17.047], [8.305, 5.0, 17.899], [0.595, 5.569, 16.463], [2.752, 5.848, 16.883], [5.308, 4.011, 20.944], [5.63, 3.982, 18.79], [9.393, 1.147, 17.374], [2.537, 4.316, 18.076], [4.194, 2.261, 20.657], [1.467, 9.259, 20.454], [9.117, 4.01, 22.464], [5.303, 0.509, 20.938], [0.245, 7.609, 18.788], [9.487, 6.516, 17.619], [1.424, 4.011, 22.418], [7.863, 7.492, 18.214], [9.441, 5.761, 20.654], [7.947, 8.003, 15.251], [7.042, 5.067, 13.287], [2.902, 10.387, 12.815], [0.926, 8.554, 14.445], [5.182, 9.852, 13.265], [3.018, 6.478, 14.911], [2.893, 7.59, 17.846], [4.886, 6.19, 13.224], [4.57, 7.604, 17.634], [3.462, 3.366, 14.016], [6.67, 10.223, 15.37], [9.124, 1.872, 14.274], [10.337, 3.447, 12.128], [10.209, 6.339, 13.388], [7.781, 3.681, 13.07]]}, "run_times": ["melt and quench of 2 cells with the learned potential PET-MAD, 64 runs (159 atoms): 2,230 to 5,603 s each on 4 vCPUs (AMD EPYC, Intel Xeon).", "r²SCAN relaxation, 128 runs (159 atoms): 107 to 1,411 s each on 16 vCPUs (AMD EPYC, Intel Xeon).", "HSE06 single point, 4 runs (159 atoms): 487 to 757 s each on 16 vCPUs (AMD EPYC, Intel Xeon)."]}